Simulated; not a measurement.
{"formula": "La2CrN4", "space_group": "Pnma", "property": "surface energy and band edges", "of": {"face": "(1 0 0)", "termination": "La, with 2 N at 0.17 Å, N at 0.40 Å, Cr at 0.87 Å and LaN at 2.43 Å beneath it as cut"}, "method": {"name": "r²SCAN on a slab, with HSE06 for the band edges that are marked so", "program": "dft", "known_error": "In our tests on ten faces, ionisation energies were on average 0.4 eV off in HSE06 and 0.8 in r²SCAN, and up to 1.1 and 1.7 too low (MgO), and seven faces' affinities 0.3 and 0.4 eV off on average, and up to 0.9 and 1.2; the surface energy is untested."}, "notes": ["The slab has no spin, so any moment that Cr would take up at the face is left out.", "The band edges are the crystal's own, and leave out the face's states in the gap.", "The cut isn't flat, but goes round some atoms.", "The slab is bare and stoichiometric. A learned potential (PET-OMat) chose its cut and starting positions, from which r²SCAN relaxed it, with its middle held. A reconstruction may have been missed.", "The remaining notes are on the crystal's structure and ground state.", "The gap in r²SCAN is typically 20 to 30% too narrow, by our tests."], "values": {"surface_energy_J_per_m2": 1.3, "ionisation_energy_eV": 4.22, "electron_affinity_eV": 2.49, "ionisation_energy_hse06_eV": 4.6, "electron_affinity_hse06_eV": 2.15, "gap_at_face_eV": 1.44, "filled_surface_states_above_valence_top_eV": 0.3, "tensile_surface_stress_averaged_over_directions_N_per_m": 0.6, "outer_atoms_move_out_from_slab_middle_A": {"La": -0.06}}, "structure": {"cell": {"a": 7.3, "b": 5.552, "c": 10.063}, "sites": [["La", "4c", 0.0169, 0.25, 0.1901], ["La", "4c", 0.3452, 0.25, 0.9242], ["Cr", "4c", 0.2745, 0.25, 0.5742], ["N", "4c", 0.0087, 0.25, 0.912], ["N", "4c", 0.2093, 0.25, 0.4086], ["N", "8d", 0.1786, 0.5026, 0.6417]], "relaxed_in": "r²SCAN", "starting_structure": "a calculated one from the Alexandria database", "slab": {"atoms": 84, "thickness_A": 21.9, "surface_cell": {"a": 5.55, "b": 10.06, "gamma": 90.0}}}, "ground_state": {"method": "r²SCAN", "program": "dft", "energy_above_hull_meV_per_atom": 0, "magnetic_order": "none"}, "notes_on_the_results": {"notes": ["The cut breaks 32.2 La–N (2.61 to 3.15 Å) bonds per nm², besides 10.7 La–La (3.78 to 3.84 Å), 7.2 La–Cr (3.13 Å) and 7.2 La–N (3.40 Å) contacts, for the two new faces together."]}, "run_times": {"this_property": ["The learned potential PET-OMat, first guess at the structure, which DFT may not use (28 atoms): 7 s on 4 vCPUs (AMD EPYC).", "The learned potential PET-OMat, screening and relaxations of candidate slabs, 3 runs (at most 128 atoms): from 3.1 min (1 face) to 14 min (13 faces) on 16 vCPUs (AMD EPYC), summing to 21 min.", "r²SCAN relaxation in a fixed cell, 6 runs (cell with vacuum): from 35 s (56 atoms, 6 k-points, 6 steps) to 2.0 min (84 atoms, 9 k-points, 5 steps) on 16 vCPUs (Intel Xeon), summing to 7.6 min.", "r²SCAN single point, 6 runs (cell with vacuum): from 40 s (56 atoms, 8 k-points) to 1.7 min (84 atoms, 8 k-points) on 16 vCPUs (Intel Xeon), summing to 5.8 min.", "r²SCAN single point, 6 runs: from 54 s (28 atoms, 36 k-points) to 1.9 min (56 atoms, 6 k-points, cell with vacuum) on 4 vCPUs (Intel Xeon), summing to 8.2 min.", "r²SCAN single point with band energies, 3 runs (84 atoms, cell with vacuum): from 2.7 min (12 k-points, bands at 22 k-points) to 3.4 min (8 k-points, bands at 18 k-points) on 16 vCPUs (Intel Xeon), summing to 8.9 min.", "r²SCAN single point with band energies, 2 runs (28 atoms, bands at 1 k-point): 26 s (16 k-points) and 28 s (24 k-points) on 4 vCPUs (Intel Xeon).", "HSE06 single point with band energies (28 atoms, 24 k-points, bands at 2 k-points): 62 s on 16 vCPUs (Intel Xeon).", "HSE06 single point, 3 runs (56 atoms, cell with vacuum): from 3.0 min (3 k-points) to 5.8 min (6 k-points) on 16 vCPUs (Intel Xeon), summing to 12 min.", "Together these used 16 vCPU-hours.", "These runs were for 3 cuts of its faces together."]}}